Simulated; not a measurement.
{"formula": "Cs2MgZnSb2", "space_group": "Ibam", "property": "electric field gradients and quadrupole couplings", "method": {"name": "r²SCAN+rVV10", "program": "dft", "known_error": "In our tests on 74 crystals, 83 quadrupole couplings of various elements lay typically 10% from the measured ones, and within 25% four times in five, though small ones can be far off."}, "notes": ["The gradients are for atoms at rest. Vzz is the tensor's principal value of largest size. A coupling is the size of eQVzz/h, for the isotope's tabulated quadrupole moment Q (Stone, IAEA, INDC(NDS)-0833, 2021).", "Spin–orbit coupling is left out, which can move the gradients at and beside Sb. In our tests it moved some heavy elements' by next to nothing, and Bi's in Bi₂Se₃ by over half.", "The remaining notes are on the crystal's structure and ground state.", "The ground state's two gaps alone don't show whether spin–orbit coupling has inverted the bands.", "With spin–orbit coupling a gap in r²SCAN+rVV10 is usually too narrow, unless the bands are inverted, so it needn't be nearer the real one than the gap without."], "caution": "Some of these results are doubtful; see the notes after them.", "structure": {"cell": {"a": 6.772, "b": 17.677, "c": 6.807}, "sites": [["Cs", "8j", 0.2504, 0.3224, 0], ["Mg", "4a", 0, 0, 0.25], ["Zn", "4b", 0.5, 0, 0.25], ["Sb", "8j", 0.237, 0.5873, 0]], "relaxed_in": "r²SCAN+rVV10", "starting_structure": "a calculated one from the Alexandria database"}, "values": {"sites": {"Cs": {"Vzz_1e21_V_per_m2": -1.2, "asymmetry": 0.87, "isotope": "133Cs", "quadrupole_coupling_size_MHz": 0.1, "highest_NQR_line_MHz": 0.02}, "Mg": {"Vzz_1e21_V_per_m2": -0.37, "asymmetry": 0.78, "isotope": "25Mg", "quadrupole_coupling_size_MHz": 1.79, "highest_NQR_line_MHz": 0.49}, "Zn": {"Vzz_1e21_V_per_m2": 0.54, "asymmetry": 0.65, "isotope": "67Zn", "quadrupole_coupling_size_MHz": 1.59, "highest_NQR_line_MHz": 0.445}, "Sb": {"Vzz_1e21_V_per_m2": -7.01, "asymmetry": 0.29, "Vzz_axis": "at 85° to its shortest bond (to Zn)", "isotope": "121Sb", "quadrupole_coupling_size_MHz": 92.0, "highest_NQR_line_MHz": 27.2}}}, "ground_state": {"method": "r²SCAN+rVV10", "program": "dft", "energy_above_hull_meV_per_atom": 28, "magnetic_order": "none"}, "notes_on_the_results": {"notes": ["By Löwdin's projections, Sb's p orbital along the axis of Vzz holds 1.50 electrons, and the two across it 1.44 each on average. These counts move charge from anions to cations, so they compare only between sites with like neighbours, and to about 0.03 electron. In our tests an imbalance of under 0.2 electron followed the gradient poorly.", "Where the asymmetry is near 1, Vzz's sign and axis say little.", "The remaining notes are on the crystal's structure and ground state.", "In r²SCAN+rVV10, a gap as narrow as this crystal's is often half the real one, or less."]}, "run_times": {"this_property": ["r²SCAN+rVV10 single point with electric field gradients (12 atoms, 120 k-points): 36 s on 4 vCPUs (Intel Xeon).", "r²SCAN+rVV10 single point (12 atoms, 120 k-points): 45 s on 4 vCPUs (Intel Xeon).", "Together these used 5.4 vCPU-minutes."]}}